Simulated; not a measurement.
{"material": "amorphous Ti₀.₇Hf₀.₃O₁.₄₅N₀.₃₆ on InGaSb₂", "family": "amorphous insulators on silicon, germanium and other cubic channels", "design": {"channel": "InGaSb2", "host": "Ti", "guest": "Hf", "share": 0.3, "nitrogen": 0.2}, "what": "one cell of amorphous Ti₀.₇Hf₀.₃O₁.₄₅N₀.₃₆", "formula": "Hf11Ti26N14O53", "method": "Quenched from the melt with the learned potential PET-MAD, which also gave the vibrations, and relaxed with its cell in r²SCAN (our DFT code). The gap with vibrations is from one snapshot, so its difference from the gap at rest is noisy. A gap is at Γ. It passes over one filled level for every 20 anions, and up to as many empty ones that are spread over fewer than ten atoms. Our DFT code is version 0.2.0, and VASP is version 6.6.1, in our patched build r10. PET-MAD gives forces in two ways, as the gradient of its energy and by a quicker direct prediction, which needn't agree with it. This cell was quenched with the gradient, and the glasses in the method's own check against measurements with the direct forces. The optical permittivity is from r²SCAN in VASP.", "check_against_measurements": {"summary": "This method failed its check, against internal photoemission from one group on 12 channels and photoemission from seven groups on silicon. Between channels, a change in the insulator's conduction edge over the channel's valence edge was 0.68 eV off (root mean square), where 0.5 was allowed and predicting no change gives 0.70. A change of insulator was 0.69 eV off for electrons, against 0.64, and 0.87 for holes, against 0.92. Without silica, both were about twice as far off as predicting no change. Against internal photoemission, the conduction edges of insulators other than silica lay 0.5 eV too low on silicon, on average, and 0.5 eV too high on germanium. Barriers for holes were 0.7 eV too high on average, and Al₂O₃'s and HfO₂'s on silicon 0.9 to 2.3 eV too high. Nine of the alloy channels weren't compared, SiGe among them. The channel's gap, which the barrier for electrons subtracts, is unchecked, as are the density, the permittivity and the bonds.", "properties": {}}, "caveats": ["By our own rule, a cell is partly crystallised if its cations' strongest Bragg peak is over half a perfect crystal's. Glassy ones have 0.15 to 0.4 of it, and some lie between.", "The hybrid's gaps of these glasses can miss those of real films by about 2 eV either way. Silica's is 9.9 eV against a measured 8.9 (Afanas'ev and Stesmans, 2000)."], "quench_ps": 14.7, "partly_crystallised": false, "density_g_cm3": 5.476, "optical_permittivity_zz": 5.523, "gap_ev": {"r2scan": 2.642, "hse06": 3.631, "dielectric_dependent_pbe0": 3.8, "dielectric_dependent_pbe0_with_vibrations": 3.748}, "cations": {"Hf": {"anions_around": 6.273, "median_bond_angstrom": 2.145}, "Ti": {"anions_around": 5.462, "median_bond_angstrom": 1.96}}, "largest_force_left_ev_angstrom": 0.037, "structure_from_learned_potential": {"lattice_angstrom": [[10.894, 0.0, 0.0], [0.0, 10.894, 0.0], [0.0, 0.0, 10.894]], "sites_fractional": [["O", 0.4828, 0.4551, 0.6268], ["Hf", 0.652, 0.3659, 0.2921], ["Ti", 0.3647, 0.7835, 0.2745], ["Ti", 0.1095, 0.3808, 0.2921], ["O", 0.5513, 0.1775, 0.8668], ["O", 0.7328, 0.5593, 0.599], ["O", 0.0523, 0.7293, 0.1602], ["Hf", 0.7516, 0.096, 0.1947], ["Hf", 0.4229, 0.1125, 0.7366], ["Ti", 0.3319, 0.7115, 0.0039], ["O", 0.4574, 0.4919, 0.3881], ["N", 0.688, 0.5406, 0.3693], ["Ti", 0.0117, 0.0049, 0.6991], ["Ti", 0.0474, 0.0645, 0.2595], ["O", 0.3519, 0.6241, 0.1781], ["O", 0.34, 0.8483, 0.1179], ["O", 0.741, 0.1955, 0.6935], ["O", 0.273, 0.3844, 0.3151], ["Ti", 0.8862, 0.6608, 0.1303], ["O", 0.3679, 0.7322, 0.8061], ["Ti", 0.4354, 0.0957, 0.2821], ["Hf", 0.6473, 0.5845, 0.9964], ["O", 0.9571, 0.5811, 0.5954], ["O", 0.4071, 0.9398, 0.6327], ["N", 0.2007, 0.8457, 0.9303], ["Ti", 0.8962, 0.2842, 0.7209], ["O", 0.1336, 0.3685, 0.8699], ["Ti", 0.2665, 0.0084, 0.0204], ["O", 0.4946, 0.6889, 0.5777], ["Ti", 0.7093, 0.1087, 0.8751], ["N", 0.0709, 0.5261, 0.3947], ["O", 0.8906, 0.7833, 0.0036], ["Ti", 0.8351, 0.5821, 0.7375], ["N", 0.8899, 0.0191, 0.311], ["O", 0.5891, 0.037, 0.2465], ["N", 0.0304, 0.1714, 0.7676], ["O", 0.5242, 0.7432, 0.3343], ["Ti", 0.0012, 0.1241, 0.9433], ["O", 0.2647, 0.3994, 0.586], ["O", 0.1368, 0.9834, 0.3712], ["N", 0.0637, 0.2214, 0.3436], ["Ti", 0.695, 0.6955, 0.3069], ["Ti", 0.6654, 0.1896, 0.5443], ["O", 0.9481, 0.1768, 0.1122], ["O", 0.0734, 0.4048, 0.1245], ["O", 0.0992, 0.9752, 0.1118], ["Hf", 0.2633, 0.0067, 0.4994], ["O", 0.7272, 0.275, 0.1403], ["O", 0.865, 0.4334, 0.7931], ["Hf", 0.4069, 0.3294, 0.4706], ["O", 0.9958, 0.7929, 0.4665], ["N", 0.1885, 0.6394, 0.6341], ["Ti", 0.8896, 0.3491, 0.1308], ["N", 0.3449, 0.3814, 0.0678], ["O", 0.8394, 0.5094, 0.0643], ["O", 0.7153, 0.7993, 0.4475], ["O", 0.6661, 0.0094, 0.5227], ["N", 0.8786, 0.6625, 0.3045], ["O", 0.3532, 0.4901, 0.8473], ["Ti", 0.0406, 0.747, 0.6373], ["N", 0.8799, 0.3789, 0.295], ["O", 0.9627, 0.6988, 0.787], ["O", 0.7117, 0.9536, 0.8071], ["O", 0.6113, 0.3467, 0.4806], ["O", 0.4915, 0.2669, 0.2915], ["Ti", 0.4019, 0.4685, 0.2098], ["Ti", 0.1221, 0.4992, 0.5646], ["Ti", 0.909, 0.2168, 0.4211], ["Ti", 0.5771, 0.544, 0.5204], ["N", 0.8957, 0.878, 0.6635], ["O", 0.9327, 0.0913, 0.5497], ["Hf", 0.5353, 0.862, 0.4945], ["Ti", 0.0534, 0.8445, 0.0169], ["O", 0.1957, 0.6112, 0.9914], ["Hf", 0.4548, 0.3527, 0.9171], ["O", 0.8494, 0.2141, 0.8927], ["Hf", 0.8458, 0.9289, 0.4825], ["O", 0.7141, 0.7056, 0.1371], ["O", 0.7303, 0.0426, 0.0245], ["O", 0.5013, 0.1859, 0.586], ["Hf", 0.8644, 0.513, 0.4402], ["O", 0.8569, 0.3331, 0.5373], ["O", 0.3447, 0.0911, 0.1444], ["Ti", 0.2829, 0.87, 0.7771], ["N", 0.1478, 0.9005, 0.6583], ["O", 0.5688, 0.4751, 0.1559], ["O", 0.1738, 0.1304, 0.9585], ["O", 0.6097, 0.4401, 0.8994], ["O", 0.2504, 0.1311, 0.6459], ["O", 0.2261, 0.7427, 0.3544], ["Ti", 0.0611, 0.699, 0.336], ["O", 0.3307, 0.1599, 0.4171], ["O", 0.0504, 0.3602, 0.6464], ["O", 0.4939, 0.6729, 0.9913], ["Ti", 0.1724, 0.2737, 0.7328], ["Ti", 0.199, 0.4453, 0.9987], ["Hf", 0.3607, 0.5816, 0.6932], ["N", 0.9709, 0.964, 0.8807], ["N", 0.3999, 0.9343, 0.3809], ["O", 0.3658, 0.9939, 0.8712], ["O", 0.7379, 0.195, 0.3733], ["O", 0.342, 0.2617, 0.8004], ["O", 0.7369, 0.6754, 0.8468], ["Ti", 0.8386, 0.8428, 0.8333]]}, "structure_after_r2scan": {"lattice_angstrom": [[10.933, 0.194, 0.023], [0.194, 10.945, 0.318], [0.023, 0.318, 10.788]], "sites_fractional": [["O", 0.4581, 0.4569, 0.6116], ["Hf", 0.6525, 0.3712, 0.2971], ["Ti", 0.3611, 0.7869, 0.2809], ["Ti", 0.1146, 0.3835, 0.2935], ["O", 0.5571, 0.1762, 0.8701], ["O", 0.7284, 0.5513, 0.6012], ["O", 0.0519, 0.7276, 0.1601], ["Hf", 0.7454, 0.1, 0.2012], ["Hf", 0.4297, 0.1067, 0.7431], ["Ti", 0.3294, 0.7146, 0.0083], ["O", 0.4677, 0.4837, 0.3758], ["N", 0.6861, 0.5458, 0.3693], ["Ti", 0.0053, 0.0028, 0.6962], ["Ti", 0.0477, 0.0697, 0.2552], ["O", 0.3533, 0.6281, 0.1789], ["O", 0.336, 0.8515, 0.1213], ["O", 0.7471, 0.1915, 0.6915], ["O", 0.2781, 0.3883, 0.3141], ["Ti", 0.8855, 0.6571, 0.1281], ["O", 0.3562, 0.7383, 0.8035], ["Ti", 0.4322, 0.0989, 0.2839], ["Hf", 0.6442, 0.5838, 0.9918], ["O", 0.9529, 0.587, 0.5915], ["O", 0.4124, 0.9385, 0.6332], ["N", 0.1986, 0.8534, 0.9336], ["Ti", 0.8945, 0.2894, 0.7268], ["O", 0.14, 0.3521, 0.8847], ["Ti", 0.269, 0.0068, 0.0215], ["O", 0.5002, 0.6887, 0.5802], ["Ti", 0.7148, 0.105, 0.8777], ["N", 0.0673, 0.5216, 0.3947], ["O", 0.894, 0.7794, 0.9995], ["Ti", 0.8361, 0.5835, 0.7349], ["N", 0.893, 0.0219, 0.3054], ["O", 0.5881, 0.0355, 0.2558], ["N", 0.0259, 0.1685, 0.7592], ["O", 0.5225, 0.7435, 0.3368], ["Ti", 0.0028, 0.121, 0.9408], ["O", 0.2453, 0.3641, 0.5755], ["O", 0.1423, 0.9864, 0.3681], ["N", 0.064, 0.2239, 0.342], ["Ti", 0.6923, 0.7024, 0.3008], ["Ti", 0.6647, 0.1818, 0.547], ["O", 0.9609, 0.1888, 0.1061], ["O", 0.0769, 0.4162, 0.128], ["O", 0.0923, 0.9832, 0.1043], ["Hf", 0.2629, 0.0082, 0.5022], ["O", 0.731, 0.2805, 0.1433], ["O", 0.8575, 0.4361, 0.8025], ["Hf", 0.4042, 0.3288, 0.4704], ["O", 0.9959, 0.796, 0.4635], ["N", 0.1891, 0.6286, 0.6241], ["Ti", 0.8908, 0.3523, 0.1321], ["N", 0.3514, 0.3825, 0.066], ["O", 0.8383, 0.5112, 0.0603], ["O", 0.7166, 0.8064, 0.4364], ["O", 0.6646, 0.0053, 0.5294], ["N", 0.877, 0.6672, 0.3035], ["O", 0.3419, 0.4853, 0.8397], ["Ti", 0.0428, 0.7419, 0.6376], ["N", 0.8728, 0.3821, 0.2968], ["O", 0.9665, 0.6903, 0.7865], ["O", 0.7065, 0.9521, 0.8162], ["O", 0.6211, 0.3487, 0.4905], ["O", 0.4974, 0.2643, 0.2983], ["Ti", 0.4053, 0.4708, 0.205], ["Ti", 0.121, 0.489, 0.5671], ["Ti", 0.9117, 0.2222, 0.4209], ["Ti", 0.5778, 0.5395, 0.5185], ["N", 0.8934, 0.8757, 0.6646], ["O", 0.9325, 0.0838, 0.5429], ["Hf", 0.5372, 0.8628, 0.4956], ["Ti", 0.0505, 0.8504, 0.0173], ["O", 0.2018, 0.6147, 0.9873], ["Hf", 0.4559, 0.3513, 0.9107], ["O", 0.8494, 0.2127, 0.8925], ["Hf", 0.8471, 0.9255, 0.4789], ["O", 0.7132, 0.703, 0.1296], ["O", 0.7386, 0.0436, 0.0339], ["O", 0.4998, 0.1849, 0.5859], ["Hf", 0.8622, 0.5135, 0.4418], ["O", 0.8776, 0.3348, 0.5399], ["O", 0.3407, 0.0933, 0.1456], ["Ti", 0.279, 0.8831, 0.7776], ["N", 0.1441, 0.8964, 0.6564], ["O", 0.5726, 0.478, 0.1505], ["O", 0.1773, 0.1236, 0.9356], ["O", 0.5988, 0.4518, 0.8888], ["O", 0.2538, 0.1121, 0.667], ["O", 0.2235, 0.7378, 0.3555], ["Ti", 0.0584, 0.697, 0.3365], ["O", 0.3296, 0.1601, 0.4202], ["O", 0.0481, 0.3759, 0.6772], ["O", 0.4919, 0.6788, 0.9847], ["Ti", 0.1755, 0.2657, 0.7424], ["Ti", 0.2044, 0.4471, 0.9945], ["Hf", 0.3606, 0.5964, 0.6928], ["N", 0.9628, 0.9657, 0.8799], ["N", 0.3955, 0.9339, 0.3825], ["O", 0.3763, 0.9861, 0.8818], ["O", 0.7401, 0.1944, 0.3796], ["O", 0.3493, 0.2587, 0.7962], ["O", 0.7378, 0.6804, 0.8419], ["Ti", 0.8351, 0.8388, 0.832]]}, "run_times": ["r²SCAN and HSE06 on the channel's crystal in our DFT code (8 atoms): 296 s on 16 vCPUs (Intel Xeon).", "melt and quench of the insulator on the channel with PET-MAD, 10 runs (268 atoms): 1,171 to 1,939 s each on 16 vCPUs (AMD EPYC).", "r²SCAN relaxation of the stack in our DFT code, 10 runs (268 atoms): 574 to 1,452 s each on 16 vCPUs (AMD EPYC, Intel Xeon).", "melt, quench and vibrations of the glass with PET-MAD, on its energy's gradient, 6 runs (104 atoms): 2,185 to 4,275 s each on 4 vCPUs (AMD EPYC, Intel Xeon).", "r²SCAN relaxation of the glass in our DFT code, 6 runs (104 atoms): 189 to 684 s each on 16 vCPUs (AMD EPYC).", "levels of the glass in our DFT code, once with HSE06 and twice with dielectric-dependent PBE0, 6 runs (104 atoms): 387 to 949 s each on 16 vCPUs (AMD EPYC, Intel Xeon)."]}